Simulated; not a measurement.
{"formula": "Y3PdSn3", "space_group": "C2/m", "property": "relaxed structure and formation energy", "method": {"name": "r²SCAN", "program": "dft", "known_error": "On alloys and other crystals with few anions or none in our tests, it missed measured formation enthalpies by 0.05 eV per atom and volumes by 1.5% on average. Its competing phases and elements may have used any of our builds. Put on one zero, their energies agreed within 0.13 meV per atom in nine of ten, but about one magnetic run in fifty ended in another state."}, "notes": ["A learned potential took the relaxation's first steps, and DFT finished it. No distortion of lower symmetry was looked for, except any that an order of spins or orbitals brings, so the crystal may be unstable against one.", "The values with spin–orbit coupling rest on a further run, with no atom moved. All the others leave it out.", "The hull is built from a list of measured and predicted phases of these elements, in the same method. Most of those were relaxed by a learned potential and then loosely by DFT, which in a few left the potential's cell as it was.", "In our tests the cohesive energies of 22 transition metals missed by 0.4 eV per atom on average, and a compound carries its elements' errors in proportion.", "The states at the Fermi level are averaged over about 0.1 eV.", "A label such as Y1 counts that element's sites, in the structure's order.", "The formation energy is relative to hcp Y (ferromagnetic in r²SCAN, unlike the real metal; the moments lower that metal by about 40 meV per Y atom), fcc Pd (ferromagnetic in r²SCAN, unlike the real metal; the moments lower that metal by about 10 meV per Pd atom) and grey Sn.", "Our list of phases has no other structure of this formula, so none was compared.", "r²SCAN puts grey tin, the reference for Sn, about 0.1 eV per atom too far below white tin, the metal (against the real difference in Mehl et al., arXiv:2010.07168). So a metal's formation energy can be about 0.1 eV too high for each Sn atom, as our fit to measured intermetallics also finds, with a wide scatter. That changes its energy above the hull only where elemental Sn is a competing phase."], "values": {"formation_energy_eV_per_atom": -0.901, "energy_above_hull_meV_per_atom": 11, "cohesive_energy_eV_per_atom": 4.65, "band_gap_eV": 0.0, "states_at_fermi_level_per_eV_per_atom": 0.45, "unenhanced_sommerfeld_coefficient_mJ_per_K2_per_mol_of_atoms": 1.05, "density_g_per_cm3": 6.84, "volume_Å3_per_atom": 25.3, "magnetic_order": "none", "formation_energy_with_spin_orbit_eV_per_atom": -0.901, "band_gap_with_spin_orbit_eV": 0.0, "states_at_fermi_level_with_spin_orbit_per_eV_per_atom": 0.45, "dimensions_of_bonding": 3, "is_polar": false, "nearest_neighbours_Å": {"Pd–Sn": 2.65, "Sn–Sn": 2.96, "Y–Sn": 3.04}, "neighbours": {"Y1": "7 Sn at 3.12 to 3.49 Å, 4 Pd (2 at 3.22, 1 at 3.31 and 1 at 3.50 Å) and 2 Y at 3.72 and 3.77 Å", "Y2": "7 Sn at 3.04 to 3.41 Å and 2 Y at 3.65 and 3.67 Å", "Y3": "6 Sn (3 at 3.16, 1 at 3.18 and 2 at 3.31 Å), 2 Pd at 3.28 Å and 2 Y at 3.67 and 3.72 Å", "Pd": "4 Sn (2 at 2.65, 1 at 2.73 and 1 at 2.85 Å) and 6 Y at 3.22 to 3.50 Å", "Sn1": "3 Pd (2 at 2.65 and 1 at 2.85 Å), 1 Sn at 2.96 Å and 6 Y at 3.16 to 3.49 Å", "Sn2": "2 Sn at 2.97 and 3.06 Å and 7 Y at 3.04 to 3.41 Å", "Sn3": "1 Pd at 2.73 Å, 1 Sn at 2.97 Å and 7 Y at 3.12 to 3.31 Å"}, "shortest_distances_of_other_pairs_Å": {"Pd–Pd": 3.89}, "lowest_mixture_of_other_formulas": [{"formula": "YSn", "space_group": "Cmcm", "share_of_atoms": 0.571, "formation_energy_eV_per_atom": -0.853, "structure_is_by_analogy": true}, {"formula": "YPdSn", "space_group": "Pnma", "share_of_atoms": 0.429, "formation_energy_eV_per_atom": -0.989, "structure_is_from": "the Materials Project"}], "energy_above_that_mixture_meV_per_atom": 11}, "structure": {"cell": {"a": 11.188, "b": 4.524, "c": 14.813, "beta": 109.14}, "sites": [["Y", "4i", 0.0314, 0, 0.3824], ["Y", "4i", 0.0957, 0, 0.9212], ["Y", "4i", 0.2377, 0, 0.2303], ["Pd", "4i", 0.2608, 0, 0.6092], ["Sn", "4i", 0.3609, 0, 0.4552], ["Sn", "4i", 0.3687, 0, 0.9237], ["Sn", "4i", 0.4756, 0, 0.7647]], "relaxed_in": "r²SCAN", "before_relaxation": {"source": "a calculated one from the Alexandria database", "space_group": "C2/m", "cell": {"a": 11.224, "b": 4.529, "c": 14.845, "beta": 108.9}, "sites": [["Y", "4i", 0.0292, 0, 0.3815], ["Y", "4i", 0.0966, 0, 0.9214], ["Y", "4i", 0.2359, 0, 0.2301], ["Pd", "4i", 0.2635, 0, 0.6108], ["Sn", "4i", 0.3607, 0, 0.4553], ["Sn", "4i", 0.3698, 0, 0.9243], ["Sn", "4i", 0.4791, 0, 0.7658]]}}, "notes_on_the_results": {"notes": ["The relaxed crystal is itself among the listed phases, one from Alexandria.", "No lower state came from starting with parallel spins."]}, "run_times": {"relaxation_and_ground_state": ["The learned potential PET-MAD, first guess at the structure, which DFT may not use (14 atoms): 9 s on 4 vCPUs (Intel Xeon).", "r²SCAN single point, 5 runs (14 atoms): from 16 s (120 k-points, light settings) to 55 s (36 k-points, spin-polarised) on 4 vCPUs, summing to 3.1 min.", "r²SCAN relaxation (14 atoms, 120 k-points, 7 steps): 26 s on 16 vCPUs (AMD EPYC).", "r²SCAN single point with band energies (14 atoms, 144 k-points, bands at 232 k-points): 7.1 min on 4 vCPUs (AMD EPYC 7R43).", "r²SCAN single point with density of states (14 atoms, 98 k-points, 784-point k-mesh for the density of states): 74 s on 4 vCPUs (Intel Xeon 6975P-C).", "r²SCAN+SOC single point with density of states (14 atoms, 98 k-points, 784-point k-mesh for the density of states): 6 s on one H100 GPU.", "Together these used 53 vCPU-minutes and 6 s of an H100."]}}